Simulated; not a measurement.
{"formula": "Ge2SiAs3", "space_group": "C2/m", "property": "relaxed structure and formation energy", "method": {"name": "r²SCAN+rVV10", "program": "dft", "known_error": "On layered crystals in our tests, it missed measured formation enthalpies by 0.08 eV per atom and volumes by 1.9% on average. Its competing phases and elements may have used any of our builds. Put on one zero, their energies agreed within 0.13 meV per atom in nine of ten, but about one magnetic run in fifty ended in another state."}, "notes": ["The hull is built from a list of measured and predicted phases of these elements, in the same method. Most of those were relaxed by a learned potential and then loosely by DFT, which in a few left the potential's cell as it was.", "A label such as Ge1 counts that element's sites, in the structure's order."], "caution": "Some of these results are doubtful; see the notes after them.", "values": {"formation_energy_eV_per_atom": -0.068, "energy_above_hull_meV_per_atom": 7, "cohesive_energy_eV_per_atom": 3.75, "band_gap_eV": 0.72, "gap_is_direct": true, "least_direct_gap_eV": 0.72, "density_g_per_cm3": 4.71, "volume_Å3_per_atom": 23.4, "magnetic_order": "none", "dimensions_of_bonding": 2, "is_polar": false, "nearest_neighbours_Å": {"Si–Si": 2.34, "Si–As": 2.41, "Ge–As": 2.44, "Ge–Ge": 2.44}, "neighbours": {"Ge1": "1 Ge at 2.44 Å and 3 As at 2.45 Å [GeAs₃, with angles of 99 and 110°]", "Ge2": "3 As at 2.44 Å and 1 Ge at 2.44 Å [GeAs₃, with angles of 100 and 109°]", "Si": "1 Si at 2.34 Å and 3 As at 2.41 Å [SiAs₃, with angles of 102 and 116°]", "As1": "2 Si at 2.41 Å and 1 Ge at 2.44 Å", "As2": "3 Ge (2 at 2.44 and 1 at 2.45 Å)", "As3": "1 Si at 2.41 Å and 2 Ge at 2.45 Å"}, "shortest_distances_of_other_pairs_Å": {"Ge–Si": 3.52}, "lowest_mixture_of_other_formulas": [{"formula": "GeAs", "space_group": "C2/m", "share_of_atoms": 0.5, "formation_energy_eV_per_atom": -0.056, "structure_is_from": "the Materials Project"}, {"formula": "GeSi2As3", "space_group": "C2/m", "share_of_atoms": 0.5, "formation_energy_eV_per_atom": -0.095, "structure_is_from": "OQMD"}], "energy_above_that_mixture_meV_per_atom": 7}, "structure": {"cell": {"a": 16.155, "b": 3.739, "c": 9.64, "beta": 105.27}, "sites": [["Ge", "4i", 0.1294, 0, 0.4183], ["Ge", "4i", 0.2409, 0, 0.2891], ["Si", "4i", 0.4342, 0, 0.912], ["As", "4i", 0.1491, 0, 0.043], ["As", "4i", 0.1586, 0, 0.6806], ["As", "4i", 0.4659, 0, 0.6813]], "relaxed_in": "r²SCAN+rVV10", "before_relaxation": {"source": "a calculated one from the Open Quantum Materials Database", "space_group": "C2/m", "cell": {"a": 15.986, "b": 3.808, "c": 9.632, "beta": 103.26}, "sites": [["Ge", "4i", 0.1279, 0, 0.4224], ["Ge", "4i", 0.2442, 0, 0.2869], ["Si", "4i", 0.434, 0, 0.9122], ["As", "4i", 0.1515, 0, 0.0412], ["As", "4i", 0.1528, 0, 0.6883], ["As", "4i", 0.4681, 0, 0.6778]]}}, "notes_on_the_results": {"notes": ["DFT reaches this structure both by itself and after a learned potential has taken the relaxation's first steps. No distortion of lower symmetry was looked for, except any that an order of spins or orbitals brings, so the crystal may be unstable against one.", "Through its 3 As, each Ge shares corners with 4 Ge (Ge–As–Ge 94 to 100°) and 2 Si. Through its 3 As, Si shares corners with 4 Ge and 2 Si (Si–As–Si 102°).", "The strongest bonds, judged by their lengths, form layers, and the shortest contact between those is As–As at 3.54 Å.", "The formation energy is relative to diamond Ge, diamond Si and grey As.", "Another structure of this formula, one from OQMD in space group C2/m too but with its atoms arranged differently, lies 5 meV per atom below the crystal. That structure has a formation energy of −0.073 eV per atom and 23.3 Å³ per atom, and is listed with 12 atoms in its primitive cell. On its own mesh of k-points, that structure's gap is 0.9 eV in r²SCAN+rVV10 (a full calculation, which looks between those k-points, may find it up to 1 eV narrower, or closed).", "No moments survive from a start with parallel spins.", "The band gap is direct, at the zone-boundary point k = (1, 0, −0.5). The valence bands are as high at a point near k = (1, 0.03, −0.29), to within 0.01 eV. Here k is in the reciprocal axes of the conventional cell.", "At its size, the gap in r²SCAN+rVV10 is typically 20 to 40% too narrow, by our tests, and can be under half the real one."]}, "run_times": {"relaxation_and_ground_state": ["The learned potential PET-MAD, first guess at the structure, which DFT may not use (12 atoms): 11 s on 4 vCPUs (AMD EPYC).", "r²SCAN+rVV10 single point, 2 runs (12 atoms, 36 k-points, spin-polarised): 16 s each on 4 vCPUs (AMD EPYC).", "r²SCAN+rVV10 relaxation, 5 runs (12 atoms): from 9 s (36 k-points, 6 steps) to 18 s (144 k-points, 6 steps) on 16 vCPUs (AMD EPYC), summing to 64 s.", "r²SCAN+rVV10 single point with band energies, 4 runs (12 atoms, 96 k-points): from 8 s (bands at 30 k-points) to 16 s (bands at 140 k-points) on 16 vCPUs (AMD EPYC), summing to 41 s.", "Together these used 31 vCPU-minutes."]}}